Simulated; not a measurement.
{"formula": "CsEuS2", "space_group": "P6_3/mmc", "property": "electric field gradients and quadrupole couplings", "method": {"name": "r²SCAN+rVV10", "program": "dft", "known_error": "In our tests on 74 crystals, none a known magnet or with a U, 83 quadrupole couplings lay typically 10% from the measured ones, but small ones can be far off, and in four salts with nearly degenerate d orbitals Fe's Mössbauer splittings were mostly 1.6 to 3 times too large."}, "notes": ["The gradients are for atoms at rest. Vzz is the tensor's principal value of largest size. A coupling is the size of eQVzz/h, for the isotope's tabulated quadrupole moment Q (Stone, IAEA, INDC(NDS)-0833, 2021).", "Spin–orbit coupling is left out, which can move the gradients at and beside Eu. In our tests it moved some heavy elements' by next to nothing, and Bi's in Bi₂Se₃ by over half.", "The gradients are those of the magnetic state, whose order, uneven filling of the orbitals or slight distortion can give a site a gradient or an asymmetry that the structure's symmetry forbids. Where it makes a site's atoms differ, the largest is given. An NQR line leaves out the hyperfine field of that order, which would split it.", "The remaining notes are on the crystal's structure and ground state.", "r²SCAN can make the volume of a compound of divalent Eu 5% too small. It also binds trivalent Eu too weakly, by about 0.6 eV for each Eu atom beyond its usual error, in our test against measurement."], "caution": "Some of these results are doubtful; see the notes after them.", "structure": {"cell": {"a": 4.201, "c": 15.834}, "sites": [["Cs", "2c", "1/3", "2/3", 0.25], ["Eu", "2a", 0, 0, 0], ["S", "4f", "1/3", "2/3", 0.5917]], "relaxed_in": "r²SCAN+rVV10", "starting_structure": "a calculated one from the Materials Project"}, "values": {"sites": {"Cs": {"Vzz_1e21_V_per_m2": -15.9, "asymmetry": 0.0, "isotope": "133Cs", "quadrupole_coupling_size_MHz": 1.32, "highest_NQR_line_MHz": 0.282}, "Eu": {"Vzz_1e21_V_per_m2": null}, "S": {"Vzz_1e21_V_per_m2": 1.55, "asymmetry": 0.0, "Vzz_axis": "along c", "isotope": "33S", "quadrupole_coupling_size_MHz": 2.61, "highest_NQR_line_MHz": 1.3}}}, "ground_state": {"method": "r²SCAN+rVV10", "program": "dft", "energy_above_hull_meV_per_atom": 28, "magnetic_order": "ferromagnetic", "kind_of_order_is_decided_in_this_method": false}, "notes_on_the_results": {"notes": ["In 10²¹ V/m², Vzz comes out as +6.11 (asymmetry 0.00) at Eu. That isn't given as a value, since the f shell isn't half full, and this calculation can't be relied on for which of its orbitals are filled.", "By Löwdin's projections, S's p orbital along the axis of Vzz holds 1.52 electrons, and the two across it 1.57 each on average. These counts move charge from anions to cations, so they compare only between sites with like neighbours, and to about 0.03 electron. In our tests an imbalance of under 0.2 electron followed the gradient poorly.", "At Cs, a coarser mesh of k-points may change the gradient by up to a quarter, or by 0.04 × 10²¹ V/m² where it is small.", "The remaining notes are on the crystal's structure and ground state.", "Its Eu has a moment of about 6 μB, which marks it as trivalent, or nearly so. The real trivalent ion has no moment in its ground state, since its orbital moment, which is left out here, cancels its spin. r²SCAN+rVV10 also puts its one empty majority-spin 4f level at or just above the Fermi level, which closes any real gap or makes it far too narrow.", "The magnetic order is undecided, since the lowest states are too close to rank with confidence.", "r²SCAN puts europium's filled 4f states too high, which often closes a gap, and then makes its magnetic order unreliable. In that functional the crystal's electrons nearly fill whole bands, so the real one may well be a semiconductor.", "r²SCAN+rVV10 can choose the wrong magnetic order in a metal."]}, "run_times": {"this_property": ["r²SCAN+rVV10 single point with electric field gradients, 2 runs (8 atoms, spin-polarised): 45 s (900 k-points) and 66 s (2,178 k-points) on 16 vCPUs (AMD EPYC).", "r²SCAN+rVV10 single point (8 atoms, 576 k-points, spin-polarised): 31 s on 16 vCPUs (AMD EPYC).", "Together these used 38 vCPU-minutes."]}}